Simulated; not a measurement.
{"formula": "Sc6ZrAl", "space_group": "Cmmm", "property": "a calculation that gave no result", "of": {"calculation": "magnetocrystalline anisotropy", "settings": {"functional": "r2SCAN", "self-consistent": false}}, "method": {"name": "magnetocrystalline anisotropy, for the crystal as relaxed in r²SCAN", "program": "dft"}, "caution": "The crystal's structure or ground state is in some doubt; see the notes after the results.", "structure": {"cell": {"a": 7.992, "b": 9.833, "c": 4.743}, "sites": [["Sc", "4e", 0.25, 0.25, 0], ["Sc", "4h", 0.2785, 0, 0.5], ["Sc", "4j", 0, 0.2232, 0.5], ["Zr", "2a", 0, 0, 0], ["Al", "2b", 0.5, 0, 0]], "relaxed_in": "r²SCAN", "starting_structure": "a calculated one from the Alexandria database"}, "ground_state": {"method": "r²SCAN", "program": "dft", "energy_above_hull_meV_per_atom": 102, "magnetic_order": "antiferromagnetic"}, "notes_on_the_results": {"notes": ["The anisotropy is not settled, since the spins' response to spin–orbit coupling could not be solved.", "The remaining notes are on the crystal's structure and ground state.", "DFT often gives a metal weak moments that the real one lacks, so this one's may not be real."]}, "run_times": {"this_calculation": ["r²SCAN single point with force-theorem magnetic anisotropy, stopped by an error, 2 runs (8 atoms, 216 k-points, spin-polarised): 59 s to 1.9 min each on 16 vCPUs (AMD EPYC)."]}}